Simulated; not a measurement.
{"material": "amorphous Si₅₆B₂₅Ge₁₀Li₉ oxide", "nominal_atomic_percent": {"B": 9.12, "Ge": 3.65, "Li": 3.28, "O": 63.5, "Si": 20.44}, "how_its_cells_were_made": "The learned potential PET-MAD-S 1.6 cooled 6 melts of about 100 atoms (starting temperature 4100 to 4500 K) at 110 to 120 K/ps, with its pressure corrected to DFT's, to 45% of their starting temperature, and then to 300 K in a few ps. VASP, in r²SCAN+rVV10 without spin, then relaxed each glass's atoms and volume at 0 K. Springs kept the hot anions from pairing. So fast a quench leaves more disorder than a real glass has, and the composition may really crystallise or unmix.", "cell": "Number 2 of 6. One cell's values scatter about the glass's.", "atoms_in_the_cell": {"B": 9, "Ge": 3, "Li": 3, "O": 63, "Si": 21}, "structure": {"method": "A learned potential's quench, last relaxed in r²SCAN+rVV10 by our DFT code.", "cubic_cell_side_angstrom": 11.295, "positions_angstrom": {"B": [[6.75, 5.93, 6.35], [8.05, 2.05, 7.06], [4.42, 4.88, 0.3], [10.43, 2.9, 7.78], [10.29, 6.34, 10.64], [9.67, 2.4, 11.29], [5.62, 11.21, 2.8], [5.83, 6.03, 4.25], [11.18, 4.43, 0.5]], "Ge": [[3.23, 3.94, 7.23], [5.0, 7.67, 10.87], [0.52, 6.45, 5.4]], "Li": [[4.57, 10.93, 5.34], [6.43, 10.96, 8.27], [7.26, 10.41, 0.47]], "O": [[7.26, 2.09, 5.93], [4.29, 8.98, 0.46], [9.06, 6.81, 2.92], [10.12, 9.41, 3.05], [10.47, 0.27, 4.85], [6.38, 6.35, 7.6], [1.12, 4.62, 1.01], [4.95, 4.12, 10.59], [7.98, 6.2, 5.82], [6.71, 2.26, 10.61], [4.06, 5.21, 8.05], [0.04, 1.93, 8.15], [9.62, 6.68, 7.76], [8.37, 8.66, 1.25], [4.32, 10.7, 2.61], [7.4, 11.05, 10.02], [2.56, 10.93, 0.67], [10.75, 3.23, 0.04], [2.05, 2.17, 1.45], [5.04, 7.15, 4.12], [5.82, 5.4, 5.49], [2.42, 4.51, 5.81], [8.38, 8.72, 6.43], [7.71, 8.76, 3.86], [7.95, 1.79, 3.48], [6.64, 11.0, 2.04], [7.79, 10.99, 5.27], [4.97, 0.07, 7.11], [9.24, 1.91, 10.1], [10.66, 4.23, 8.01], [2.22, 3.97, 3.31], [6.7, 8.04, 10.69], [4.59, 6.23, 0.43], [9.31, 2.58, 7.04], [0.83, 6.3, 7.13], [4.72, 2.01, 8.95], [4.17, 7.45, 6.67], [1.71, 1.48, 10.25], [9.29, 7.27, 10.51], [4.13, 2.6, 6.58], [4.18, 1.64, 0.11], [0.94, 9.57, 4.57], [3.71, 4.27, 1.28], [10.34, 5.53, 0.43], [10.44, 2.58, 3.28], [2.54, 0.95, 7.85], [5.69, 0.63, 4.08], [7.51, 1.5, 8.18], [7.6, 6.1, 0.9], [1.78, 7.15, 4.41], [3.48, 9.15, 4.84], [0.56, 0.32, 2.95], [2.45, 8.9, 2.42], [4.51, 7.55, 9.21], [6.61, 5.63, 3.23], [5.9, 9.16, 5.63], [2.13, 3.45, 8.5], [0.16, 4.87, 4.74], [11.25, 6.18, 9.67], [1.04, 2.31, 4.95], [9.03, 1.99, 1.13], [10.33, 7.39, 5.32], [8.63, 4.2, 2.48]], "Si": [[8.97, 2.64, 2.61], [7.75, 1.28, 9.8], [7.47, 9.43, 5.29], [5.14, 2.5, 10.41], [8.0, 5.66, 2.42], [0.0, 1.45, 4.03], [1.45, 3.87, 4.7], [11.11, 10.43, 3.83], [3.45, 9.87, 1.53], [8.0, 7.48, 0.17], [4.66, 8.16, 5.33], [9.09, 7.26, 6.37], [4.14, 1.3, 7.6], [1.57, 1.93, 8.7], [10.94, 5.81, 8.13], [2.62, 1.2, 0.27], [2.16, 8.68, 4.0], [8.87, 8.42, 2.79], [7.15, 1.08, 4.67], [2.27, 3.74, 1.74], [4.78, 6.62, 7.91]]}}, "density": {"method": "The volume that VASP's r²SCAN+rVV10 gave after the learned potential's quench.", "known_error": "It was 4% from the measured density (root mean square) in 45 oxide glasses and dense films.", "g_per_cm3": 2.23}, "thermal_conductivity": {"method": "Calculated by the harmonic theory of Allen and Feldman, in r²SCAN+rVV10 without spin, by our plane-wave PAW DFT code. That relaxed the cell's atoms again at its volume, to 0.003 eV/Å, and found its force constants by perturbation theory, at 500 eV and Γ. They were interpolated to 4×4×4 wavevectors, with the long-ranged forces of the Born charges. A mode's diffusivity sums its couplings to the others by the heat flux, and we gave that sum's delta function a Gaussian's standard deviation of 1.6 meV, which is four spacings of the lower half of the modes. The modes have Bose–Einstein statistics, and the structure is frozen at every temperature. Anharmonicity, the long free paths of sound waves, any electrons' heat and a film's interfaces are left out.", "known_error": "It usually reads low, and it failed its check on films. For about 55 bulk oxide glasses at room temperature, it gave a median 0.8 of the measured value, and 0.65 to 1.1 for eight in ten. About a quarter of those were measured as diffusivities, which we multiplied by our own heat capacities. For 19 oxide and nitride films the median was 0.8 too, but that range was 0.5 to 1.6, and it predicted the changes between one laboratory's films no better than assuming none. In–Zn and In–Ga–Zn oxides read 0.45 to 0.75, and no oxide of Hf or Zr could be checked. Other temperatures are nearly unchecked, and the cold values can be much lower still, as Si₃N₄'s was at 100 K.", "at_300_k_w_per_m_k": 0.688, "along_x_y_and_z_at_300_k_w_per_m_k": [0.693, 0.671, 0.7], "by_temperature_w_per_m_k": {"100 K": 0.369, "150 K": 0.492, "200 K": 0.578, "250 K": 0.64, "300 K": 0.688, "400 K": 0.756, "500 K": 0.8, "600 K": 0.83}}, "dielectric_response": {"method": "Perturbation theory in r²SCAN+rVV10 by our DFT code, on a shifted 2×2×2 mesh, with the ions' part from the harmonic modes at Γ. One soft mode can dominate that part in a cell.", "known_error": "These weren't themselves checked against measurements. In 356 oxide cells both constants were a median 2% above those of a method in VASP, whose static constant erred by about 25% against measured oxides. That one was 1.6 to 1.8 times too high for five of nine films with much La or Zr, and only 0.4 to 0.6 of the four highest measured constants, those of Nb₂O₅, SrTa₂O₆, LaLuO₃ and a bismuth borate.", "electronic_dielectric_constant": 2.16, "static_dielectric_constant": 3.98, "mean_born_charges_e": {"B": 2.18, "Ge": 3.23, "Li": 1.05, "O": -1.57, "Si": 3.17}}, "run_times": ["r²SCAN+rVV10 relaxation, perturbation theory with a field and Allen–Feldman sums in our DFT code (99 atoms): 382 s on 16 vCPUs (AMD EPYC)."]}